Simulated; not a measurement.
{"formula": "RuP4", "space_group": "P-1", "property": "band gap under pressure", "method": {"name": "r²SCAN, from cells of slightly less and more volume with the shape and atoms relaxed, at 0 K", "program": "dft", "known_error": "In our tests of r²SCAN on nine mostly stiff crystals without moments, the gap's dE/d ln V was on average 1.0 eV from the measured one and its dE/dP 7 meV per GPa, though a soft crystal's error per GPa can be many times that."}, "notes": ["The remaining notes are on the crystal's structure and ground state.", "The gap in r²SCAN is typically 20 to 30% too narrow, by our tests."], "caution": "Some of these results are doubtful; see the notes after them.", "values": {"gap_slope_with_pressure_meV_per_GPa": 4.8, "gap_slope_with_log_volume_eV": -0.76, "least_direct_gap_slope_with_log_volume_eV": -0.72, "hydrostatic_bulk_modulus_GPa": 157}, "structure": {"cell": {"a": 4.732, "b": 7.17, "c": 7.548, "alpha": 111.1, "beta": 90.37, "gamma": 100.52}, "sites": [["Ru", "1a", 0, 0, 0], ["Ru", "2i", 0.0587, 0.6265, 0.3291], ["P", "2i", 0.1787, 0.1616, 0.7849], ["P", "2i", 0.2059, 0.7042, 0.876], ["P", "2i", 0.273, 0.4272, 0.4508], ["P", "2i", 0.3409, 0.914, 0.5625], ["P", "2i", 0.3912, 0.1691, 0.2316], ["P", "2i", 0.4016, 0.6318, 0.0993]], "relaxed_in": "r²SCAN", "starting_structure": "a measured one from the Crystallography Open Database"}, "ground_state": {"method": "r²SCAN", "program": "dft", "energy_above_hull_meV_per_atom": 0, "band_gap_eV": 1.31, "magnetic_order": "none"}, "notes_on_the_results": {"notes": ["With 2% less and more volume (steps of 0.02 in ln V), and the shape and atoms relaxed, the pressure changes by +3.29 and −3.00 GPa, which is a bulk modulus of 157 GPa. Each 1% of volume changes a by 0.34%, b by 0.33% and c by 0.34%, and the angles too.", "The r²SCAN gap changes by +14 meV when squeezed and by −17 meV when stretched, so dE/d ln V is −0.76 eV and dE/dP is 4.8 meV per GPa.", "The least direct gap changes by +13 meV when squeezed and by −16 meV when stretched, so its dE/d ln V is −0.72 eV and its dE/dP is 4.6 meV per GPa.", "A slope of under 1 eV in the volume is within the method's error, so even its sign is unsure."]}, "run_times": {"this_property": ["r²SCAN relaxation in a fixed cell, 9 runs (15 atoms, 180 k-points): from 23 s (2 steps) to 64 s (4 steps) on 16 vCPUs, summing to 5.9 min.", "r²SCAN single point with band energies, 3 runs (15 atoms, 45 k-points): from 5 s to 7 s (both of those: bands at 81 k-points) on 16 vCPUs, summing to 18 s.", "Together these used 99 vCPU-minutes."]}}